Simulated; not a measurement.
{"formula": "C14H14CoO7", "space_group": "C2/c", "property": "magnetic ground state among collinear orders", "method": {"name": "r²SCAN+rVV10", "program": "dft", "known_error": "On insulators without a U in our tests, it told rightly whether a magnet has a net moment or is an antiferromagnet in 124 of 135, missed measured ordered moments by 0.4 μB on average, and gave an order to 9 of 22 that really have none. Its competing phases and elements may have used any of our builds. Put on one zero, their energies agreed within 0.13 meV per atom in nine of ten, but about one magnetic run in fifty ended in another state."}, "notes": ["The moments are spins alone, and a site's is that within a sphere whose radius is about 0.4 of its atom's shortest bond.", "A label such as O2 counts that element's sites, in the structure's order.", "Without a U, the gap in r²SCAN+rVV10 of a compound with moments on an open d shell can be several times too narrow."], "caution": "Some of these results are doubtful; see the notes after them.", "values": {"magnetic_order": "antiferromagnetic", "kind_of_order_is_decided_in_this_method": true, "net_moment_μB_per_formula_unit": 0.0, "site_moments_μB": {"Co": [2.56, -2.56], "O2": [0.04, -0.04], "O4": [0.04, -0.04]}, "list_of_orders_from_another_structure_or_filling": [{"order": "the ground state's order (spins opposed in none of the Co–Co pairs at 3.08 Å, all at 6.74 Å and half at 16.17 Å)", "energy_meV_per_magnetic_atom": -37}, {"order": "spins opposed in none of the Co–Co pairs at 3.08 Å, none at 6.74 Å and all at 16.17 Å", "energy_meV_per_magnetic_atom": -37}, {"order": "spins opposed in half of the Co–Co pairs at 3.08 Å, all at 6.74 Å and half at 16.17 Å", "energy_meV_per_magnetic_atom": -32}, {"order": "spins opposed in half of the Co–Co pairs at 3.08 Å, none at 6.74 Å and none at 16.17 Å", "energy_meV_per_magnetic_atom": -32}, {"order": "spins opposed in all of the Co–Co pairs at 3.08 Å, none at 6.74 Å and none at 16.17 Å", "energy_meV_per_magnetic_atom": -27}, {"order": "parallel spins", "energy_meV_per_magnetic_atom": 0}]}, "structure": {"cell": {"a": 6.744, "b": 31.687, "c": 6.09, "beta": 96.06}, "sites": [["Co", "4a", 0, 0, 0], ["H", "8f", 0.0326, 0.4387, 0.3806], ["H", "8f", 0.097, 0.2091, 0.0975], ["H", "8f", 0.0881, 0.1311, 0.0974], ["H", "8f", 0.1053, 0.2673, 0.4293], ["H", "8f", 0.1146, 0.3451, 0.4356], ["H", "8f", 0.1772, 0.4911, 0.2188], ["H", "8f", 0.2201, 0.4588, 0.7001], ["C", "4e", 0, 0.6029, 0.25], ["C", "4e", 0, 0.65, 0.25], ["C", "4e", 0, 0.7386, 0.25], ["C", "4e", 0, 0.7851, 0.25], ["C", "4e", 0, 0.8736, 0.25], ["C", "4e", 0, 0.9204, 0.25], ["C", "8f", 0.0493, 0.1486, 0.9462], ["C", "8f", 0.051, 0.1923, 0.9456], ["C", "8f", 0.0579, 0.2841, 0.5698], ["C", "8f", 0.0627, 0.3278, 0.5721], ["O", "4e", 0, 0.4569, 0.25], ["O", "8f", 0.0227, 0.0612, 0.9354], ["O", "8f", 0.1052, 0.4158, 0.6198], ["O", "8f", 0.2149, 0.0126, 0.2804]], "relaxed_in": "r²SCAN+rVV10", "starting_structure": "a measured one from the Crystallography Open Database"}, "ground_state": {"method": "r²SCAN+rVV10", "program": "dft", "energy_above_hull_meV_per_atom": 128}, "notes_on_the_results": {"notes": ["By their coarse meshes of k-points, the list's energies can be several meV off.", "Spins are parallel out to 6.09 Å, and opposed in all of the Co–Co pairs at 6.74 Å and in all at 7.10 Å. The spins form alternating (110) layers, 6.6 Å apart.", "This is the lowest state found from ten collinear starts. The list's distances and energies, per Co, are from rougher runs with fewer k-points, on the structure to which parallel spins first relaxed. With the two compared states relaxed and with the full k-points, this state lies 7.9 meV per Co below parallel spins. The list leaves out further states, from −32 up.", "Parallel spins gain 39 meV per Co by a distortion that changes the crystal's symmetry, to which an opposed order led, and the comparison allows for that.", "In its magnetic order, a distortion strains the crystal by up to 0.3% and shifts atoms by up to 0.02 Å, which is averaged out in the structure that is given. Before that averaging, 1/4 of Co has 6 O (2 at 1.98, 2 at 2.12 and 2 at 2.17 Å), half has 6 O (2 at 1.98, 2 at 2.11 and 2 at 2.16 Å) and 1/4 has 6 O (2 at 1.99, 2 at 2.10 and 2 at 2.14 Å).", "The list is from before parallel spins gained 39 meV per Co, so its differences hold much of that gain, and aren't couplings of the spins."]}}